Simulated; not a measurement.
{"material": "BiPdSe", "space_group": "P2_13 (198)", "method": "Plane-wave PAW DFT in our DFT code, on a perfect, fully ordered crystal, which may really be disordered, or stable only at another pressure or temperature. The main method, r²SCAN, relaxed it at 0 K within its space group, and searched its primitive cell for a lower electronic or magnetic state. Its Fermi surface is in r²SCAN, PBEsol, LAK (the meta-GGA of Lebeda, Aschebrock and Kümmel), HSE06 and r²SCAN with spin–orbit coupling, all from that structure and any moments, with no further search. Spin–orbit coupling is left out unless it's named. The interpolated bands were cut into sheets at a row of energies, for a thermal mean at 295 K, and Chambers's formula was summed over the electrons' semiclassical orbits on them, without magnetic breakdown. Except in any section on phonons, the scattering isn't calculated. Every state is assumed to have either the same mean free path λ or the same relaxation time, whose size then cancels from the weak-field Hall coefficient.", "definitions": "The Hall tensor R is that of E = (R B) × J, and is negative for electrons. Its mean is a third of its trace. The Hall density is 1/|eR|, from that mean, and counts the carriers only for a single round pocket. ρλ is the resistivity times an equal path, and its mean is that of the mean conductivity. The Hall mobility is the size of the mean R over the mean resistivity, so in an anisotropic metal it mixes directions. It's left out where the anisotropy is extreme, or puts it above the mobility for every choice of axes. The ballistic conductance is per area of the named plane. x lies along a, y in the plane of a and b, and z at right angles to both.", "tests": "Our tests, as shares of a Hall tensor's largest component (or of 0.5e-10 m³/C, if that is more), for assumed scattering: in the main method, finer meshes and sheets moved about 4,000 metals' tensors at 0 K by a median 0.3%, about one in 100 by over 10%, and the worst by 56%. Our own sum over the triangles stands in for the orbits where the usual sheets failed, where ρλ differs over tenfold between directions, or where the tensors at 0 and 295 K lie very far apart. In PBEsol, VASP with BoltzTraP2 repeated 131 cells of up to 8 atoms within a median 2.5% for equal paths and 5% for equal times, though a tenth were over about 20% off, and the worst 73%. The finer settings moved the mean transverse magnetoresistance at 100 T nm by a median 0.3% of itself and up to 20%, where it's over 0.001%. HSE06's k-mesh is twice as coarse as the others', and neither it nor the phonons' meshes were tested.", "lab_check": "Our Hall coefficients missed their lab check, which was fixed beforehand for equal paths. In 15 nonmagnetic compounds at room temperature, two of them silicides and none an aluminide, the main method's differed from the measured ones by a median 59%, with one sign wrong, and 5 of 14 elements' signs were wrong too. For equal times the compounds' differed by 57%, with no sign wrong. With the phonons' own scattering they differed by 39%, with no sign wrong, in the 14 that gave a value. Most of the measurements are of films or were read off figures, and three doubtful ones were left out. Other studies of three of our worst misses, which we looked for only afterwards, differ from those used by up to tenfold and lie nearer to ours, so these figures may overstate our errors up to twofold.", "series": ["Crystals in P2_13 with 4 Pd, 4 Se and 4 X in the primitive cell: Hall coefficients", "Crystals in P2_13 with 4 Bi, 4 Se and 4 X in the primitive cell: Hall coefficients"], "doubts": ["Some of these results are doubtful; see the notes after them."], "with_the_phonons'_scattering": "Its phonons weren't calculated, so its stability is unchecked too.", "Hall_coefficient_at_295_K_for_assumed_scattering_1e-10_m3_C": {"r²SCAN": {"equal_mean_free_paths": 8.0, "equal_relaxation_times": -6.13}, "PBEsol": {"equal_mean_free_paths": 6.79, "equal_relaxation_times": -4.19}, "LAK": {"equal_mean_free_paths": 8.93, "equal_relaxation_times": -7.86}, "HSE06": {"equal_mean_free_paths": 10.0, "equal_relaxation_times": -6.17}, "r²SCAN with spin–orbit coupling": {"equal_mean_free_paths": 5.92, "equal_relaxation_times": -7.18}}, "its_mean_for_equal_paths": {"sign": "All 5 methods with a value have it positive, though they share that assumption.", "range_across_methods_1e-10_m3_C": 4.08, "as_percent_of_their_mean_size": 51.0, "equal_times_give_the_opposite_sign_in": ["r²SCAN", "PBEsol", "LAK", "HSE06", "r²SCAN with spin–orbit coupling"]}, "by_band_in_r²SCAN_for_equal_paths": {"about": "The bands near the Fermi level, upwards in energy, but for those with next to no part. Two that a screw axis sticks together on a face of the zone count as one.", "bands": [{"percent_of_the_conductivity": 63.6, "part_of_the_mean_Hall_coefficient_1e-10_m3_C": 14.7}, {"percent_of_the_conductivity": 36.4, "part_of_the_mean_Hall_coefficient_1e-10_m3_C": -6.67}]}, "magnetoresistance": {"about": "The rise of the resistivity in a field, in % and to no finer than 0.001, for equal paths. It depends only on the field times the path. A mean is over fields and currents along x, y and z. These values have no lab check.", "transverse_mean": {"r²SCAN": {"100 T nm": 1.8, "1000 T nm": 72.0}, "PBEsol": {"100 T nm": 1.8, "1000 T nm": 69.0}, "LAK": {"100 T nm": 1.7, "1000 T nm": 73.0}, "HSE06": {"100 T nm": 1.8, "1000 T nm": 78.0}, "r²SCAN with spin–orbit coupling": {"100 T nm": 1.9, "1000 T nm": 69.0}}, "longitudinal_mean": {"r²SCAN": {"100 T nm": 0.98, "1000 T nm": 24.0}, "PBEsol": {"100 T nm": 0.87, "1000 T nm": 23.0}, "LAK": {"100 T nm": 0.92, "1000 T nm": 23.0}, "HSE06": {"100 T nm": 1.0, "1000 T nm": 23.0}, "r²SCAN with spin–orbit coupling": {"100 T nm": 0.98, "1000 T nm": 22.0}}}, "Fermi_surface": {"r²SCAN": {"rho_lambda_1e-16_ohm_m2": 27.4, "mean_speed_1e5_m_s": 4.53, "ballistic_conductance_1e15_S_m2": {"(001)": 0.284, "(110)": 0.267, "(111)": 0.27}}, "PBEsol": {"rho_lambda_1e-16_ohm_m2": 25.1, "mean_speed_1e5_m_s": 4.57, "ballistic_conductance_1e15_S_m2": {"(001)": 0.311, "(110)": 0.29, "(111)": 0.294}}, "LAK": {"rho_lambda_1e-16_ohm_m2": 30.3, "mean_speed_1e5_m_s": 4.48, "ballistic_conductance_1e15_S_m2": {"(001)": 0.254, "(110)": 0.243, "(111)": 0.244}}, "HSE06": {"rho_lambda_1e-16_ohm_m2": 29.6, "mean_speed_1e5_m_s": 5.13, "ballistic_conductance_1e15_S_m2": {"(001)": 0.261, "(110)": 0.248, "(111)": 0.25}}, "r²SCAN with spin–orbit coupling": {"rho_lambda_1e-16_ohm_m2": 27.2, "mean_speed_1e5_m_s": 4.11, "ballistic_conductance_1e15_S_m2": {"(001)": 0.285, "(110)": 0.269, "(111)": 0.272}}}, "at_0_K": {"Hall_coefficient_1e-10_m3_C": {"r²SCAN": {"equal_mean_free_paths": 8.64, "equal_relaxation_times": -5.24}}, "largest_change_of_a_component_with_finer_meshes_and_sheets_in_r²SCAN": {"equal_mean_free_paths": {"1e-10_m3_C": 0.014, "percent_of_the_largest_component": 0.2}, "equal_relaxation_times": {"1e-10_m3_C": 0.015, "percent_of_the_largest_component": 0.3}}}, "copper_calculated_likewise": {"Hall_coefficient_at_295_K_1e-10_m3_C": {"with_the_phonons'_scattering": {"r²SCAN": -0.399, "PBEsol": -0.389, "RPBE": -0.477}, "equal_mean_free_paths": {"r²SCAN": -0.357, "PBEsol": -0.358, "LAK": -0.35, "HSE06": -0.375}, "equal_relaxation_times": {"r²SCAN": -0.452, "PBEsol": -0.453, "LAK": -0.444, "HSE06": -0.472}}, "transverse_magnetoresistance_at_100_T_nm_percent": {"r²SCAN": 0.027, "PBEsol": 0.027, "LAK": 0.027, "HSE06": 0.028}}, "structure_in_r²SCAN": {"conventional_cell": {"lengths_A": [6.4976, 6.4976, 6.4976], "angles_deg": [90.0, 90.0, 90.0]}, "primitive_vectors_A": [[6.4976, 0.0, 0.0], [0.0, 6.4976, 0.0], [0.0, 0.0, 6.4976]], "fractional_sites": [["Bi", 0.3719, 0.3719, 0.3719], ["Bi", 0.1281, 0.6281, 0.8719], ["Bi", 0.6281, 0.8719, 0.1281], ["Bi", 0.8719, 0.1281, 0.6281], ["Pd", 0.0107, 0.0107, 0.0107], ["Pd", 0.4893, 0.9893, 0.5107], ["Pd", 0.9893, 0.5107, 0.4893], ["Pd", 0.5107, 0.4893, 0.9893], ["Se", 0.6182, 0.6182, 0.6182], ["Se", 0.8818, 0.3818, 0.1182], ["Se", 0.3818, 0.1182, 0.8818], ["Se", 0.1182, 0.8818, 0.3818]]}, "notes_on_the_results": {"doubts": ["In HSE06 the program warned of a possible lower state, with a gap or unpaired spins, though true metals can get that warning too. None was searched for.", "The mean Hall coefficient's sign depends on the scattering: r²SCAN's for equal paths is the opposite of that for equal times, and so may be wrong."]}, "run_times": ["r²SCAN relaxation of the crystal, with a search for lower electronic states, in our DFT code (12 atoms): 73 s on 32 vCPUs (AMD EPYC).", "r²SCAN Fermi sheets at 295 K, with their orbits in a magnetic field, in our DFT code (12 atoms): 52 s on 16 vCPUs (Intel Xeon).", "r²SCAN Fermi sheets at 0 K, with their orbits in a magnetic field, in our DFT code, 2 runs (12 atoms): 62 to 63 s each on 16 vCPUs (Intel Xeon).", "PBEsol Fermi sheets at 295 K, with their orbits in a magnetic field, in our DFT code (12 atoms): 45 s on 16 vCPUs (AMD EPYC).", "LAK Fermi sheets at 295 K, with their orbits in a magnetic field, in our DFT code (12 atoms): 55 s on 16 vCPUs (Intel Xeon).", "HSE06 Fermi sheets at 295 K, with their orbits in a magnetic field, in our DFT code (12 atoms): 211 s on 16 vCPUs (Intel Xeon).", "r²SCAN with spin–orbit coupling Fermi sheets at 295 K, with their orbits in a magnetic field, in our DFT code (12 atoms): 194 s on 16 vCPUs (Intel Xeon)."]}